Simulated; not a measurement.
{"material": "amorphous Al₆₆Ge₂₅Ti₉ oxide", "family": "silicate glasses and oxynitrides", "design": {"base": "Al", "second": "Ti", "second_percent": 9, "third": "Ge", "third_percent": 25, "fourth": null, "fourth_percent": 0, "nitrogen": 0}, "nominal_atomic_percent": {"Al": 24.72, "Ge": 9.36, "O": 62.55, "Ti": 3.37}, "method": "One cell of this glass, which learned potentials quenched from the melt and DFT then relaxed. One cell's values scatter about the glass's. Springs kept the hot anions from pairing. So fast a quench leaves more disorder than a real glass has, and the composition may really crystallise or unmix. VASP then calculated the cells in r²SCAN+rVV10 at one k-point, without spin. A cell counts as relaxed if no force is over 0.15 eV/Å. A learned potential proposes how the ions follow a strain or a field, and directions in which it slides are pinned. That can leave one cell's modulus a fifth too high. The moduli are Voigt's averages, an upper bound. Neighbours are counted within 1.32 times the cation's usual distance to its three nearest anions, and their means are over the cations. The mean bond length averages each kind of bond's median. The formation energy is from the elements' crystals and molecules, whose runs had their own cutoff and k-meshes, with no correction. The electrons' responses are plain r²SCAN's. The spectrum is of independent electrons on a finer mesh, with the empty bands raised by HSE06's shift. Tauc's line is fitted where α is 30,000 to 200,000 per cm, and no gap is given where it ends well below the cells' lowest transitions. The index is at 633 nm, from ε∞ in a finite field, with that spectrum's dispersion.", "check_against_measurements": {"summary": "Against measurements on dense films and bulk glasses of oxides and oxynitrides, this method's mean error, and its root-mean-square error in a change, were: density 1% low and 5% (45 cases); Young's modulus 18% low and 21% (29 cases); index 1% high and 3% (34 cases); dielectric constant κ 3% low and 37% (76 cases); Tauc gap 13% low and 23% (31 cases, and 1 with no value). Over amorphous materials of all sorts, they were 1% high and 2% for 50 bond lengths, and 1% high and 13% for 53 coordination numbers. No formation energy or thermal conductivity was compared.", "properties": {"density": {"bar": "met", "least_change_taken_as_resolved": "12%"}, "Young's modulus": {"bar": "missed, with an error in a change of 21% (23% among films), against a bar of 11% and 64% for predicting no change", "least_change_taken_as_resolved": "26%"}, "refractive index": {"bar": "missed, with an error in a change of 4.1% among films, against a bar of 3.5% and 19% for predicting no change", "least_change_taken_as_resolved": "7%"}, "dielectric constant κ": {"bar": "missed, with an error in a change of 37% (45% among films), against a bar of 15% and 90% for predicting no change", "least_change_taken_as_resolved": "57%"}, "Tauc gap": {"bar": "missed, with an error in a change of 23%, against a bar of 9% and 39% for predicting no change", "least_change_taken_as_resolved": "26%"}, "mean bond length": {"bar": "missed, with an error in a change of 2.7% among films, against a bar of 2% and 22% for predicting no change", "least_change_taken_as_resolved": "4%"}, "mean coordination number": {"bar": "missed, with an error in a change of 13% (15% among films), against a bar of 10% and 69% for predicting no change", "least_change_taken_as_resolved": "17%"}}}, "atoms_in_the_cell": {"Al": 24, "Ge": 10, "O": 62, "Ti": 3}, "density_g_per_cm3": 3.606, "youngs_modulus_gpa": 114.356, "mean_coordination": 4.568, "mean_bond_length_angstrom": 1.812, "formation_energy_ev_per_atom": -2.758, "static_dielectric_constant": 9.535, "refractive_index": 1.752, "tauc_gap_ev": 4.738, "bulk_modulus_gpa": 90.281, "shear_modulus_gpa": 44.362, "electronic_dielectric_constant": 3.002, "hse06_gap_between_levels_at_gamma_ev": 4.601, "failures": [], "structure_from_the_learned_potential": {"cubic_cell_side_angstrom": 10.515, "positions_angstrom": {"Al": [[3.744, 7.92, 4.75], [2.962, 1.415, 3.938], [8.273, 4.551, 4.367], [2.943, 6.745, 9.371], [4.711, 9.014, 0.178], [8.671, 7.573, 7.393], [2.905, 7.104, 1.807], [6.206, 2.494, 7.775], [5.281, 0.227, 5.727], [1.025, 7.789, 6.853], [4.579, 1.147, 1.697], [1.737, 0.244, 1.058], [2.371, 5.359, 5.818], [1.491, 9.092, 3.674], [5.454, 5.639, 4.84], [4.833, 0.576, 8.975], [6.816, 9.318, 7.975], [1.128, 3.97, 3.291], [7.278, 0.139, 3.01], [7.808, 4.444, 6.911], [0.87, 0.46, 6.071], [4.047, 3.966, 2.452], [9.571, 9.32, 2.17], [9.757, 9.056, 9.797]], "Ge": [[6.518, 7.719, 2.605], [0.609, 5.583, 0.732], [8.209, 6.574, 0.396], [2.039, 9.601, 8.519], [3.128, 2.317, 6.976], [6.005, 2.571, 4.321], [9.773, 1.456, 0.158], [10.339, 6.746, 4.415], [0.019, 5.614, 8.366], [5.955, 5.363, 9.335]], "O": [[7.632, 3.031, 3.623], [3.312, 0.11, 8.146], [9.527, 5.49, 10.408], [4.77, 2.869, 1.24], [6.275, 1.713, 9.509], [0.7, 4.185, 1.653], [0.856, 9.607, 7.178], [5.253, 4.2, 3.79], [3.574, 5.539, 1.978], [1.26, 5.974, 7.042], [9.235, 7.984, 0.69], [0.891, 1.691, 0.638], [6.585, 4.357, 0.097], [5.463, 8.673, 1.657], [10.331, 7.504, 8.497], [8.521, 2.526, 0.682], [8.814, 5.738, 7.662], [0.063, 3.861, 8.334], [6.692, 0.711, 4.595], [9.016, 0.504, 3.155], [5.57, 7.14, 3.917], [0.822, 9.731, 2.106], [9.911, 7.459, 5.991], [6.27, 4.451, 7.884], [3.372, 7.838, 0.203], [1.185, 5.452, 4.404], [1.163, 6.943, 1.597], [2.951, 0.682, 2.284], [7.268, 6.327, 1.851], [3.013, 3.881, 6.308], [0.066, 2.694, 3.818], [6.042, 0.39, 7.353], [2.475, 7.924, 8.136], [3.874, 6.231, 5.433], [7.039, 6.779, 9.614], [1.476, 5.72, 9.669], [7.073, 5.284, 5.432], [9.728, 1.072, 5.986], [1.1, 9.678, 9.99], [9.051, 3.687, 5.702], [3.01, 8.25, 3.123], [2.687, 3.181, 3.418], [4.089, 0.203, 0.174], [10.359, 8.272, 3.579], [9.223, 5.732, 3.577], [1.424, 1.812, 7.044], [5.581, 9.347, 9.237], [5.993, 2.789, 6.019], [4.379, 2.301, 8.213], [8.512, 9.136, 8.543], [4.736, 1.655, 3.478], [8.023, 2.797, 7.761], [1.902, 8.03, 5.28], [1.638, 0.206, 4.527], [3.745, 1.299, 5.653], [4.584, 9.262, 5.345], [7.771, 8.943, 2.865], [9.265, 10.312, 0.558], [4.323, 5.794, 9.145], [6.407, 0.913, 1.688], [7.073, 8.018, 6.856], [9.836, 1.241, 8.913]], "Ti": [[9.185, 1.893, 4.399], [6.693, 2.569, 0.515], [9.809, 2.415, 7.57]]}}, "structure_relaxed_by_dft": {"cubic_cell_side_angstrom": 10.494, "positions_angstrom": {"Al": [[3.736, 7.889, 4.732], [2.97, 1.414, 3.928], [8.256, 4.577, 4.318], [2.919, 6.722, 9.348], [4.678, 8.994, 0.174], [8.633, 7.559, 7.367], [2.881, 7.083, 1.809], [6.208, 2.488, 7.761], [5.272, 0.216, 5.706], [1.007, 7.768, 6.845], [4.577, 1.146, 1.69], [1.78, 0.227, 1.023], [2.366, 5.352, 5.835], [1.491, 9.092, 3.649], [5.443, 5.641, 4.841], [4.815, 0.589, 8.954], [6.785, 9.298, 7.956], [1.142, 3.952, 3.307], [7.276, 0.15, 3.002], [7.79, 4.427, 6.871], [0.844, 0.453, 6.044], [4.053, 3.961, 2.44], [9.564, 9.296, 2.156], [9.73, 9.015, 9.767]], "Ge": [[6.492, 7.72, 2.608], [0.592, 5.542, 0.765], [8.179, 6.538, 0.415], [2.032, 9.588, 8.489], [3.116, 2.303, 6.973], [6.012, 2.581, 4.309], [9.78, 1.442, 0.162], [10.363, 6.754, 4.401], [10.489, 5.603, 8.379], [5.945, 5.36, 9.312]], "O": [[7.635, 3.042, 3.576], [3.294, 0.139, 8.107], [9.496, 5.452, 10.394], [4.769, 2.867, 1.222], [6.265, 1.711, 9.5], [0.667, 4.128, 1.674], [0.846, 9.584, 7.151], [5.255, 4.212, 3.776], [3.563, 5.525, 1.961], [1.246, 5.957, 7.052], [9.217, 7.951, 0.695], [0.936, 1.681, 0.599], [6.607, 4.365, 0.1], [5.452, 8.689, 1.649], [10.297, 7.502, 8.495], [8.53, 2.524, 0.687], [8.781, 5.725, 7.652], [0.053, 3.841, 8.336], [6.674, 0.706, 4.586], [9.011, 0.52, 3.151], [5.512, 7.139, 3.905], [0.84, 9.712, 2.075], [9.877, 7.443, 5.983], [6.266, 4.44, 7.871], [3.341, 7.817, 0.209], [1.209, 5.422, 4.409], [1.136, 6.895, 1.661], [2.962, 0.66, 2.289], [7.233, 6.304, 1.88], [3.001, 3.865, 6.298], [0.136, 2.65, 3.877], [6.023, 0.399, 7.332], [2.474, 7.909, 8.109], [3.871, 6.221, 5.456], [7.006, 6.789, 9.611], [1.458, 5.708, 9.68], [7.074, 5.314, 5.4], [9.68, 1.059, 5.978], [1.095, 9.649, 9.963], [9.02, 3.692, 5.655], [3.002, 8.234, 3.112], [2.703, 3.173, 3.403], [4.034, 0.208, 0.163], [10.325, 8.302, 3.588], [9.26, 5.723, 3.539], [1.405, 1.805, 7.012], [5.544, 9.341, 9.214], [6.052, 2.837, 6.007], [4.381, 2.307, 8.2], [8.472, 9.117, 8.526], [4.741, 1.671, 3.458], [8.022, 2.786, 7.741], [1.867, 7.974, 5.249], [1.649, 0.204, 4.521], [3.766, 1.317, 5.632], [4.535, 9.254, 5.325], [7.76, 8.933, 2.867], [9.244, 10.28, 0.559], [4.303, 5.771, 9.134], [6.399, 0.91, 1.677], [7.027, 8.001, 6.831], [9.82, 1.203, 8.893]], "Ti": [[9.177, 1.906, 4.398], [6.699, 2.572, 0.525], [9.802, 2.393, 7.573]]}}, "run_times": ["melt and quench on the learned potential PET-MAD-S 1.6 (with VASP's single points, to correct its pressure), 6 runs (96 to 99 atoms): 6,180 to 8,028 s each on 4 vCPUs (AMD EPYC).", "r²SCAN+rVV10 relaxation in VASP, 6 runs (96 to 99 atoms): 370 to 1,055 s each on 16 vCPUs (AMD EPYC, Intel Xeon).", "r²SCAN response to a field in VASP, 4 runs (96 to 99 atoms): 960 to 1,598 s each on 16 vCPUs (AMD EPYC, Intel Xeon).", "r²SCAN+rVV10 force constants in VASP, 4 runs (96 to 99 atoms): 955 to 1,182 s each on 16 vCPUs (AMD EPYC, Intel Xeon).", "r²SCAN+rVV10 elastic constants in VASP, 6 runs (96 to 99 atoms): 1,337 to 1,658 s each on 16 vCPUs (AMD EPYC, Intel Xeon).", "HSE06 levels in VASP, 4 runs (96 to 99 atoms): 138 to 175 s each on 16 vCPUs (AMD EPYC, Intel Xeon).", "r²SCAN optical spectrum in VASP, 4 runs (96 to 99 atoms): 481 to 824 s each on 16 vCPUs (AMD EPYC, Intel Xeon)."]}